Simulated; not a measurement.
{"film": "amorphous In–Zn oxide (In:Zn = 2:1)", "defect": "one added H", "method": "Plane-wave PAW DFT in VASP 6.6.1, with the potentials In_d, Ga_d_GW, Zn, O and H, at 450 eV, in a periodic amorphous cell of about 72 metal atoms, made self-consistent at the one k-point (¼, ¼, ¼). Each run begins with a rough one in PBEsol, which in a charged cell gives a BRMIX warning, as it starts from neutral atoms. Every run is a single point at a structure that r²SCAN relaxed in our DFT code, in a cell that a learned potential had quenched. A defect's structure is a minimum from a search about one site. It needn't be the lowest there, nor its charge the stable one. The cell has one defect for about 100 O, and a uniform background cancels any charge. Its O are matched to the perfect film's by the least movement, which also names any vacant site, and a distance from the defect is from the nearest of that site and its H. r²SCAN and LAK are meta-GGAs, and HSE06 is a screened hybrid. A quadrupole coupling, as NMR sees it, is C_Q = eQV_zz/h, where V_zz is the largest principal value in size of the electric field gradient at the nucleus, with the atoms at rest and no spin. η is that tensor's asymmetry, from 0 to 1, and near 1 the sign of C_Q means little. Q is 2.85783 for ²H, −25.58 for ¹⁷O, 772 for ¹¹⁵In, 107 for ⁷¹Ga and 122 for ⁶⁷Zn, in mb (Pyykkö, Mol. Phys. 116, 1328, 2018), the last good to 8%. The cores are frozen, so their polarisation is left out. The atoms described are any H, any hydroxyl's O, the nearest metal to any H on metal and, where electrons are trapped, the nearby metal or pair of metals whose spheres gain most s electrons in r²SCAN. Beside an H, those must also match the metals that hold the electrons in our DFT code. If that leaves no O or no metal, the most changed one is added, which is that within 4 Å whose 1s level the defect moves most, up or down. In, Ga and Zn count as bonded to O within 2.65, 2.35 and 2.5 Å, and to H within 2.45, 2.2 and 2.25, and H to O within 1.3.", "film's_making": "The film is modelled by 8 cubic, periodic and stoichiometric cells of 168 atoms, with no surface and no hydrogen of their own. A learned potential cooled each from a melt, at 30 K/ps from 1,900 to 700 K, at no pressure. Most compositions were cooled more slowly, but those like this one then tend to crystallise. r²SCAN relaxed the cells to zero pressure, though a cube keeps a shear stress of about 1 GPa, and aged them: it put a vacancy (neutral, and +2) or a proton at each O, or a hydride beside each metal atom, relaxed, undid that and relaxed again, and kept any form that was over 0.04 eV lower with no O–O or metal–metal bond. A wider search can still find lower ones. A sputtered or ALD film isn't made so, and its structure may differ.", "known_errors": "Against PySCF's r²SCAN with all electrons in 11 small molecules, the gradients at In, Ga and Zn were on average 10 to 12% too small with the usual potentials, and 2 to 4% with semicore ones, which free the next s and p shells. With either they were about 4% too small at O, and 3% too large at H. In four cells of amorphous InGaZnO₄, semicore potentials raised In's by 10%, Ga's by 9% and Zn's by 4%. No value here is corrected for that. In five defects' cells with the usual potentials, a cutoff of 600 eV or four k-points moved an element's in r²SCAN by under 1% on average. No larger cell was tried, and no second code has repeated a film.", "lab_check": "Against seven measured couplings of Zn, Ga and O in crystalline oxides and hydroxides, r²SCAN's median miss was 20%, which misses our bar of 15%, LAK's 20% and HSE06's 18%. r²SCAN's were 20 to 26% too small at three Ga, 43% at the one Zn, and up to 17% too large at three O. With semicore potentials, which we tried afterwards, its median miss was 18%. We found none at In or H, or in a film.", "series": "Quadrupole couplings: added H atoms in amorphous In–Zn oxide (In:Zn = 2:1)", "cell": {"name": "cell 5, site 141", "atoms_with_no_defect": "In48 Zn24 O96", "side_Å": 12.98, "film's_density_g/cm³": 6.48}, "charge": "−1", "hydrogen_is": "a hydroxyl", "atoms_within_4_Å_of_the_defect_or_described_below,_by_their_numbers_in_this_cell,_xyz_in_Å": "H 168: 0.00 0.00 0.00; O 143: -0.09 -0.30 -0.94; O 146: 0.07 0.44 1.61; Zn 51: 0.92 0.86 -2.11; O 145: -2.52 -0.50 0.23; Zn 67: -1.49 -1.97 -0.85; In 45: 0.25 -1.53 2.23; In 44: -2.20 0.78 -1.50; O 141: -0.61 -2.73 0.65; In 42: -2.10 1.01 1.68; Zn 63: 1.69 1.22 2.09; O 72: -1.87 2.31 -0.07; In 9: 3.08 -1.01 -0.18; O 119: 2.13 -1.95 1.49; O 79: -0.77 1.95 -2.51; O 112: 1.68 2.64 -1.44; O 164: -2.35 -1.16 -2.41; O 154: 2.08 -2.64 -1.29; O 161: 1.01 -0.34 -3.63; Zn 54: 0.91 -3.70 -0.20; In 29: -0.39 3.61 -1.31; In 11: 4.01 1.58 -1.29", "about_this_form": ["Its H is bonded as at charge +1, and metals nearby trap the two further electrons. Except in Ga-rich films with no In, such forms nearly always lie over their site's form at +1 in HSE06, even with the Fermi level at the conduction edge.", "The film doesn't go back once this defect is undone, so its changes include a lasting rearrangement."], "nuclei": [{"nucleus": "²H of atom 168", "is": "a hydroxyl's H", "neighbours_(and_how_many_O_each_metal_has)": "nearest O at 0.986 and 1.67 Å; its O has Zn at 1.93 Å (4 O), Zn at 2.19 Å (5 O), In at 2.44 Å (6 O)", "C_Q_MHz": {"r²SCAN": 0.222, "LAK": 0.22, "HSE06": 0.223}, "η": {"r²SCAN": 0.04, "LAK": 0.04, "HSE06": 0.04}}, {"nucleus": "¹⁷O of atom 143", "is": "a hydroxyl's O", "neighbours_(and_how_many_O_each_metal_has)": "Zn at 1.93 Å (4 O), Zn at 2.19 Å (5 O), In at 2.44 Å (6 O); H at 0.986 Å", "from_the_defect_Å": 0.99, "in_the_perfect_film": "Zn at 2.06 Å (4 O), In at 2.08 Å (5 O), Zn at 2.13 Å (4 O), In at 2.16 Å (5 O)", "moved_from_there_Å": 3.0, "in_the_perfect_film_in_r²SCAN": {"C_Q_MHz": -1.79, "η": 0.57}, "C_Q_MHz": {"r²SCAN": -4.38, "LAK": -4.72, "HSE06": -4.42}, "η": {"r²SCAN": 0.81, "LAK": 0.69, "HSE06": 0.81}}, {"nucleus": "¹¹⁵In of atom 9", "is": "a metal with a share of the trapped electrons", "neighbours": "O at 2.14, 2.21, 2.22 and 2.32 Å; nearest metal In at 2.97 Å", "from_the_defect_Å": 3.24, "in_the_perfect_film": "O at 2.08, 2.08, 2.12, 2.14 and 2.22 Å; nearest metal Zn at 3.04 Å", "moved_from_there_Å": 0.38, "s_electrons_gained_in_r²SCAN": 0.09, "in_the_perfect_film_in_r²SCAN": {"C_Q_MHz": 124, "η": 0.61}, "C_Q_MHz": {"r²SCAN": -199, "LAK": -212, "HSE06": -213}, "η": {"r²SCAN": 0.7, "LAK": 0.64, "HSE06": 0.67}}, {"nucleus": "¹¹⁵In of atom 11", "is": "a metal with a share of the trapped electrons", "neighbours": "O at 2.12, 2.15, 2.28 and 2.56 Å; nearest metal In at 2.97 Å", "from_the_defect_Å": 4.5, "in_the_perfect_film": "O at 2.06, 2.08, 2.16, 2.23 and 2.35 Å; nearest metal Zn at 3.15 Å", "moved_from_there_Å": 0.36, "s_electrons_gained_in_r²SCAN": 0.08, "in_the_perfect_film_in_r²SCAN": {"C_Q_MHz": -212, "η": 0.32}, "C_Q_MHz": {"r²SCAN": 192, "LAK": 200, "HSE06": 203}, "η": {"r²SCAN": 0.25, "LAK": 0.32, "HSE06": 0.27}}], "other_atoms_within_4_Å": {"columns": "the atom (and its neighbours), its distance from the defect in Å, C_Q in MHz in the perfect film in r²SCAN, the same here in r²SCAN, LAK and HSE06, and η here in r²SCAN", "rows": ["O 146 (In2Zn) 1.67 5.04 3.99 3.78 4.15 0.71", "Zn 51 (4 O) 2.46 40.3 18.7 19.0 19.1 0.47", "O 145 (In3Zn) 2.58 3.51 3.39 3.19 3.57 0.24", "Zn 67 (5 O, was 4 O) 2.62 43.8 -33.0 -33.6 -33.9 0.84", "In 45 (5 O) 2.71 -212 177 174 186 0.80", "In 44 (6 O, was 5 O) 2.77 211 -189 -187 -199 0.98", "O 141 (In2Zn2) 2.87 1.80 2.10 2.04 2.20 0.89", "In 42 (6 O) 2.88 -200 -189 -188 -197 0.23", "Zn 63 (3 O, was 4 O) 2.95 -20.6 48.3 49.2 49.2 0.48", "O 72 (In3Zn) 2.97 1.60 -1.48 -1.42 1.57 0.99", "O 119 (In3) 3.25 3.49 3.66 3.46 3.85 0.62", "O 79 (In3Zn) 3.27 2.08 -1.65 -1.57 1.79 0.96", "O 112 (In3Zn2, was In2Zn2) 3.44 -2.11 -2.04 -1.98 -2.01 0.46", "O 164 (In3Zn) 3.56 0.85 -0.78 -0.80 -0.79 0.94", "O 154 (In3Zn) 3.60 2.65 2.34 2.24 2.41 0.55", "O 161 (InZn2) 3.79 3.94 -2.43 -2.22 -2.61 0.23", "Zn 54 (4 O) 3.82 20.3 -23.5 -24.0 -24.4 0.81", "In 29 (6 O) 3.86 156 -196 -195 -204 0.80"]}, "run_times": ["r²SCAN ground state, with core levels and field gradients, in VASP, 2 runs (168 to 169 atoms): 387 to 785 s each on 16 vCPUs (AMD EPYC, Intel Xeon).", "LAK ground state, with core levels and field gradients, in VASP (169 atoms): 977 s on 16 vCPUs (AMD EPYC).", "HSE06 ground state, with core levels and field gradients, in VASP (169 atoms): 2,594 s on 16 vCPUs (AMD EPYC)."]}